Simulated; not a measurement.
{"formula": "SrF2", "space_group": "Fm-3m", "property": "relaxed structure and ground state", "method": {"name": "r²SCAN0", "program": "dft", "in_general": "The crystal is relaxed with density functional theory in a plane-wave PAW code, using r²SCAN0, a hybrid of r²SCAN with a quarter of exact exchange, with spin. DFT starts from a learned potential's guess (PET-MAD or PET-OMat) where that lies near the starting structure, and from the starting structure too where the guess goes far. A few collinear magnetic orders are tried wherever a moment survives, and the relaxation keeps the starting symmetry unless such an order lowers it. All this is at 0 K, for perfectly ordered crystals, without zero-point energy, spin–orbit coupling, a Hubbard U or long-range dispersion forces. Here r²SCAN relaxes each crystal first and searches its magnetic orders. r²SCAN0 then relaxes it again on a coarser k-mesh, and its energy is corrected to the usual mesh by the change that r²SCAN shows between the two. In HSE06, where we tested it, that leaves an error of about 2 meV per atom in an insulator, and up to 20 in a metal. Where both functionals give a crystal no moments and a gap of over 0.15 eV, and r²SCAN shows that the coarser mesh displaces its structure, that is corrected in the same way."}, "structure": {"cell": {"a": 5.767}, "sites": [["Sr", "4a", 0, 0, 0], ["F", "8c", 0.25, 0.25, 0.25]], "relaxed_in": "r²SCAN0", "starting_structure": "a measured one from the Crystallography Open Database", "before_relaxation": {"space_group": "Fm-3m", "cell": {"a": 5.8}, "sites": [["Sr", "4a", 0, 0, 0], ["F", "8c", 0.25, 0.25, 0.25]]}}, "values": {"volume_Å3_per_atom": 15.98, "density_g_per_cm3": 4.35, "formation_energy_eV_per_atom": -4.319, "band_gap_eV": 10.22, "least_direct_gap_eV": 10.32, "magnetic_order": "none"}, "measured": ["Measured at an unlisted temperature: a = 5.800 Å (Wyckoff, Crystal Structures, volume 1, 1963; COD 9009043). The relaxed volume is 1.7% smaller."], "notes_on_the_results": {"notes": ["Relaxed SrF₂: space group Fm-3m, 3 atoms in the primitive cell, 15.98 Å³ per atom, 4.35 g/cm³", "Neighbours: Sr has 8 F at 2.50 Å [SrF₈ cube]. F has 4 Sr at 2.50 Å.", "Formation energy: −4.319 eV per atom, from fcc Sr (space group Fm-3m, ferromagnetic in the lowest state that our search found in r²SCAN0, unlike the real metal) and F₂ molecules.", "Magnetism: no moments.", "r²SCAN had relaxed the crystal to 16.18 Å³ per atom.", "Band gap (r²SCAN0): 10.22 eV, indirect, from X to Γ. The least direct gap is 10.32 eV, at Γ. On this structure r²SCAN's gap is 7.67 eV, and its least direct gap is 7.77 eV."]}, "run_times": {"this_calculation": ["r²SCAN single point, 4 runs (3 atoms): from 1 s (9×9×9 k-mesh) to 3 s (6×6×6 k-mesh, spin-polarised) on 4 vCPUs (Intel Xeon), summing to 6 s.", "r²SCAN relaxation (3 atoms, 6×6×6 k-mesh, 4 steps): 3 s on 4 vCPUs (Intel Xeon).", "r²SCAN0 relaxation (3 atoms, 4×4×4 k-mesh, 4 steps): 5 s on 16 vCPUs (Intel Xeon).", "r²SCAN single point with band energies, 2 runs (3 atoms, 6×6×6 k-mesh): 1 s (bands at 52 k-points) and 1 s (bands at 5 k-points) on 4 vCPUs (Intel Xeon).", "r²SCAN0 single point with band energies (3 atoms, 5×5×5 k-mesh, bands at 1 k-point): 3 s on 16 vCPUs (Intel Xeon).", "Together these used 2.9 vCPU-minutes."]}}